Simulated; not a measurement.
{"formula": "YTh2P3", "space_group": "Immm", "property": "relaxed structure and formation energy", "method": {"name": "r²SCAN", "program": "our DFT code", "known_error": "On compounds other than oxides and halides in our tests, it missed measured formation enthalpies by 0.06 eV per atom and volumes by 1.6% on average. Its competing phases and elements may have used any of our builds. Put on one zero, their energies agreed within 0.13 meV per atom in nine of ten, but about one magnetic run in fifty ended in another state."}, "notes": ["A learned potential took the relaxation's first steps, and DFT finished it. No distortion of lower symmetry was looked for, except any that an order of spins or orbitals brings, so the crystal may be unstable against one.", "The values with spin–orbit coupling rest on a further run, with no atom moved. All the others leave it out. In our tests on ThN and ThTe, the coupling raised the formation energy by 0.01 eV per atom in our DFT code, but by 0.06 and 0.03 in VASP.", "The hull is built from a list of measured and predicted phases of these elements, in the same method. Most of those were relaxed by a learned potential and then loosely by DFT, which in a few left the potential's cell as it was.", "In our tests the cohesive energies of 22 transition metals missed by 0.4 eV per atom on average, and a compound carries its elements' errors in proportion.", "In our tests the cohesive energies of Th to Cm missed by up to 1 eV per atom.", "The states at the Fermi level are averaged over about 0.1 eV.", "A label such as P1 counts that element's sites, in the structure's order.", "The formation energy is relative to hcp Y (ferromagnetic in r²SCAN, unlike the real metal; the moments lower that metal by about 40 meV per Y atom), fcc Th and black P (measured enthalpies usually start from red P or else from white P, which lies higher).", "Our list of phases has no other structure of this formula, so none was compared.", "Thorium has no stable isotope, so this crystal is radioactive."], "structure": {"cell": {"a": 4.107, "b": 5.82, "c": 12.326}, "sites": [["Y", "2a", 0, 0, 0], ["Th", "4i", 0, 0, 0.3336], ["P", "2d", 0.5, 0, 0.5], ["P", "4j", 0.5, 0, 0.1631]], "relaxed_in": "r²SCAN", "before_relaxation": {"source": "a calculated one from the Alexandria database", "space_group": "Immm", "cell": {"a": 4.099, "b": 5.806, "c": 12.324}, "sites": [["Y", "2a", 0, 0, 0], ["Th", "4i", 0, 0, 0.3336], ["P", "2d", 0.5, 0, 0.5], ["P", "4j", 0.5, 0, 0.1633]]}}, "values": {"formation_energy_eV_per_atom": -1.78, "energy_above_hull_meV_per_atom": 11, "cohesive_energy_eV_per_atom": 6.14, "band_gap_eV": 0.0, "states_at_fermi_level_per_eV_per_atom": 0.44, "unenhanced_sommerfeld_coefficient_mJ_per_K2_per_mol_of_atoms": 1.04, "density_g_per_cm3": 7.28, "volume_Å3_per_atom": 24.55, "magnetic_order": "none", "formation_energy_with_spin_orbit_eV_per_atom": -1.78, "band_gap_with_spin_orbit_eV": 0.0, "states_at_fermi_level_with_spin_orbit_per_eV_per_atom": 0.44, "dimensions_of_bonding": 3, "is_polar": false, "nearest_neighbours_Å": {"Y–P": 2.87, "Th–P": 2.9}, "neighbours": {"Y": "6 P (4 at 2.87 and 2 at 2.91 Å) [YP₆ octahedron]", "Th": "6 P (2 at 2.90, 2 at 2.91 and 2 at 2.94 Å) [ThP₆ octahedron]", "P1": "4 Th at 2.90 Å and 2 Y at 2.91 Å", "P2": "2 Y at 2.87 Å and 4 Th (2 at 2.91 and 2 at 2.94 Å)"}, "lowest_mixture_of_other_formulas": [{"formula": "ThP", "space_group": "Fm-3m", "share_of_atoms": 0.6, "formation_energy_eV_per_atom": -1.741, "structure_is_from": "the Materials Project"}, {"formula": "Y5ThP6", "space_group": "C2/m", "share_of_atoms": 0.4, "formation_energy_eV_per_atom": -1.868, "structure_is_from": "Alexandria"}], "energy_above_that_mixture_meV_per_atom": 11}, "notes_on_the_results": {"notes": ["Through its 6 P, Y shares edges with 2 Y and 10 Th, and corners with 2 Y (Y–P–Y 180°) and 4 Th. Through its 6 P, Th shares edges with 5 Y and 7 Th, and corners with 2 Y and 4 Th (Th–P–Th 178 to 180°).", "The relaxed crystal is itself among the listed phases, one from Alexandria.", "No lower state came from starting with parallel or opposed spins."]}, "run_times": {"relaxation_and_ground_state": ["The learned potential PET-MAD, first guess at the structure, which DFT may not use (6 atoms): 15 s on 4 vCPUs (AMD EPYC).", "Our DFT code, r²SCAN single point, 10 runs: from 7 s (6 atoms, 240 k-points, light settings) to 38 s (12 atoms, 120 k-points, spin-polarised, light settings) on 4 vCPUs (Intel Xeon), summing to 3.0 min.", "Our DFT code, r²SCAN single point, 2 runs (12 atoms, spin-polarised, light settings): 15 s (120 k-points) and 21 s (144 k-points) on 16 vCPUs (Intel Xeon).", "Our DFT code, r²SCAN relaxation (6 atoms, 243 k-points, 4 steps): 16 s on 4 vCPUs (Intel Xeon).", "Our DFT code, r²SCAN single point with band energies (6 atoms, 320 k-points, bands at 249 k-points): 12 s on 16 vCPUs (Intel Xeon).", "Our DFT code, r²SCAN single point with density of states (6 atoms, 135 k-points, 1,080-point k-mesh for the density of states): 17 s on 4 vCPUs (Intel Xeon).", "Our DFT code, r²SCAN+SOC single point with density of states (6 atoms, 135 k-points, 1,080-point k-mesh for the density of states): 16 s on 16 vCPUs (Intel Xeon).", "Together these used 32 vCPU-minutes."]}}